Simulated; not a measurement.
{"formula": "LaYNiPd", "space_group": "Amm2", "property": "surface energy and work function", "of": {"face": "(0 0 1)", "terminations": ["Y, with Ni at 0.53 Å beneath it as cut", "La, with Pd at 0.69 Å beneath it as cut"]}, "method": {"name": "r²SCAN on a slab", "program": "dft", "known_error": "In our r²SCAN tests, work functions were 0.2 eV too low on average and up to 0.7 (37 faces of 16 crystals), and five elements' mean surface energies within 21% of measurement; compounds' are untested."}, "notes": ["The slab has no spin, so any moment that Ni would take up at the face is left out.", "The surface stress is rough: in our test on one face of a metal, it went from 0.8 to 1.9 N/m with the mesh and the thickness.", "The cut breaks 22.8 La–Y (3.77 Å), 5.7 La–Ni (2.84 Å) and 5.7 Y–Pd (3.00 Å) bonds per nm², for the two new faces together.", "The slab's two sides differ, so its energy and stress are their means, and any pair of numbers is in the order of the terminations.", "The slab is bare and stoichiometric. A learned potential (PET-OMat) chose its cut and starting positions, from which r²SCAN relaxed it, with its middle held. A reconstruction may have been missed, and no other thickness was tried."], "values": {"mean_surface_energy_J_per_m2": 0.89, "work_function_eV": [2.79, 2.59], "mean_tensile_surface_stress_averaged_over_directions_N_per_m": 1.3, "outer_atoms_move_out_from_slab_middle_A": [{"Y": -0.04}, {"La": -0.09}]}, "structure": {"cell": {"a": 4.566, "b": 3.838, "c": 10.358}, "sites": [["La", "2a", 0, 0, 0], ["Y", "2b", 0.5, 0, 0.277], ["Ni", "2a", 0, 0, 0.7257], ["Pd", "2b", 0.5, 0, 0.5662]], "relaxed_in": "r²SCAN", "starting_structure": "a calculated one from the Alexandria database", "slab": {"atoms": 12, "thickness_A": 15.5, "surface_cell": {"a": 3.84, "b": 4.57, "gamma": 90.0}}}, "ground_state": {"method": "r²SCAN", "program": "dft", "energy_above_hull_meV_per_atom": 41, "magnetic_order": "none"}, "run_times": {"this_property": ["The learned potential PET-OMat, first guess at the structure, which DFT may not use (4 atoms): 8 s on 4 vCPUs (AMD EPYC).", "The learned potential PET-OMat, screening and relaxations of candidate slabs, 3 runs (at most 112 atoms): from 21 s (1 face) to 2.4 min (13 faces) on 16 vCPUs, summing to 3.3 min.", "r²SCAN relaxation in a fixed cell, 4 runs (cell with vacuum): from 33 s (12 atoms, 100 k-points, 4 steps) to 2.9 min (32 atoms, 32 k-points, 6 steps) on 16 vCPUs (Intel Xeon), summing to 5.5 min.", "r²SCAN single point, 6 runs: from 19 s (4 atoms, 15×15×15 k-mesh) to 2.4 min (32 atoms, 60 k-points, cell with vacuum) on 16 vCPUs (Intel Xeon), summing to 6.7 min.", "r²SCAN single point, 2 runs (4 atoms): 83 s (2,280 k-points) and 85 s (2,340 k-points) on 4 vCPUs (Intel Xeon).", "Together these used 4.3 vCPU-hours.", "These runs were for 4 cuts of its faces together."]}}